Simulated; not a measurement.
{"formula": "NaZn2GaO4", "space_group": "I-42m", "property": "relaxed structure and formation energy", "method": {"name": "r²SCAN", "program": "dft", "known_error": "On oxides and halides in our tests, it missed measured formation enthalpies by 0.07 eV per atom and volumes by 1% on average. Its competing phases and elements may have used any of our builds. Put on one zero, their energies agreed within 0.13 meV per atom in nine of ten, but about one magnetic run in fifty ended in another state."}, "notes": ["A learned potential took the relaxation's first steps, and DFT finished it. No distortion of lower symmetry was looked for, except any that an order of spins or orbitals brings, so the crystal may be unstable against one.", "The hull is built from a list of measured and predicted phases of these elements, in the same method. Most of those were relaxed by a learned potential and then loosely by DFT, which in a few left the potential's cell as it was.", "The formation energy is relative to bcc Na, hcp Zn, α-Ga and O₂ molecules.", "Our list of phases has no other structure of this formula, so none was compared.", "The gap of an oxide of Zn, Cd, In or tetravalent Sn in r²SCAN is often half the real one."], "values": {"formation_energy_eV_per_atom": -1.814, "energy_above_hull_meV_per_atom": 34, "cohesive_energy_eV_per_atom": 4.09, "band_gap_eV": 2.12, "gap_is_direct": true, "least_direct_gap_eV": 2.12, "density_g_per_cm3": 4.88, "volume_Å3_per_atom": 12.23, "magnetic_order": "none", "dimensions_of_bonding": 3, "is_polar": false, "nearest_neighbours_Å": {"Ga–O": 1.85, "Zn–O": 1.99, "Na–O": 2.23}, "neighbours": {"Na": "4 O at 2.23 Å [NaO₄ tetrahedron, angles 104 to 120°]", "Zn": "4 O at 1.99 Å [ZnO₄ tetrahedron, angles 104 to 120°]", "Ga": "4 O at 1.85 Å [GaO₄ tetrahedron]", "O": "1 Ga at 1.85 Å, 2 Zn at 1.99 Å and 1 Na at 2.23 Å"}, "shortest_distances_of_other_pairs_Å": {"Na–Zn": 3.2, "Zn–Ga": 3.2, "Na–Ga": 3.42, "Zn–Zn": 3.42}, "lowest_mixture_of_other_formulas": [{"formula": "ZnO", "space_group": "P6_3mc", "share_of_atoms": 0.5, "formation_energy_eV_per_atom": -1.636, "structure_is_from": "the Materials Project"}, {"formula": "NaGaO2", "space_group": "Pna2_1", "share_of_atoms": 0.5, "formation_energy_eV_per_atom": -2.06, "structure_is_from": "the Materials Project"}], "energy_above_that_mixture_meV_per_atom": 34}, "structure": {"cell": {"a": 4.83, "c": 8.384}, "sites": [["Na", "2a", 0, 0, 0], ["Zn", "4d", 0, 0.5, 0.25], ["Ga", "2b", 0, 0, 0.5], ["O", "8i", 0.2166, 0.2166, 0.3677]], "relaxed_in": "r²SCAN", "before_relaxation": {"source": "a calculated one from the Alexandria database", "space_group": "I-42m", "cell": {"a": 4.882, "c": 8.602}, "sites": [["Na", "2a", 0, 0, 0], ["Zn", "4d", 0, 0.5, 0.25], ["Ga", "2b", 0, 0, 0.5], ["O", "8i", 0.2166, 0.2166, 0.3686]]}}, "notes_on_the_results": {"notes": ["Through its 4 O, Na shares corners with 8 Zn and 4 Ga. Through its 4 O, Zn shares corners with 4 Na, 4 Zn (Zn–O–Zn 119°) and 4 Ga. Through its 4 O, Ga shares corners with 4 Na and 8 Zn.", "No moments survive from a start with parallel spins.", "The band gap is direct, at Γ."]}, "run_times": {"relaxation_and_ground_state": ["The learned potential PET-MAD, first guess at the structure, which DFT may not use (8 atoms): 17 s on 4 vCPUs (AMD EPYC).", "r²SCAN single point, 2 runs (8 atoms): 10 s (5×5×5 k-mesh, spin-polarised) and 12 s (432 k-points) on 4 vCPUs (Intel Xeon).", "r²SCAN relaxation (8 atoms, 5×5×5 k-mesh, 6 steps): 12 s on 4 vCPUs (Intel Xeon).", "r²SCAN single point with band energies, 2 runs (8 atoms, 5×5×5 k-mesh): 8 s (bands at 3 k-points) and 13 s (bands at 70 k-points) on 4 vCPUs (Intel Xeon).", "Together these used 4.8 vCPU-minutes."]}}